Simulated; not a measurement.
{"formula": "Sr3CuGa2", "space_group": "Pnma", "property": "Bader charges", "method": {"name": "r²SCAN, with Bader's analysis of the density", "program": "our DFT code", "known_error": "In our tests on over 100 crystals, our DFT code's and VASP's mean charges of an element differed by 0.01 e in the median, and by about 0.3 e at most, in perchlorates, where our DFT code's match a calculation with all the electrons."}, "notes": ["Sites are numbered by element in the order of the structure's list, and are given only where an element's atoms differ by 0.05 e or more.", "A Bader charge is not an oxidation state: in a salt it's usually smaller, and in an alloy it also counts how the atoms share the space.", "Our own script averages the atoms' charges, and gives any maximum of the density on a bond between two like atoms of a non-metal or metalloid to those atoms.", "Electrons between the atoms, as in an electride, count as an atom's unless the density has a maximum there."], "structure": {"cell": {"a": 12.732, "b": 4.543, "c": 12.653}, "sites": [["Sr", "4c", 0.0647, 0.25, 0.1222], ["Sr", "4c", 0.201, 0.25, 0.8039], ["Sr", "4c", 0.3906, 0.25, 0.0592], ["Cu", "4c", 0.1259, 0.25, 0.3683], ["Ga", "4c", 0.2854, 0.25, 0.4897], ["Ga", "4c", 0.4517, 0.25, 0.8118]], "relaxed_in": "r²SCAN", "starting_structure": "a calculated one from the Alexandria database"}, "values": {"mean_charges_e": {"Sr": 1.26, "Cu": -0.86, "Ga": -1.46}, "charges_of_unlike_sites_e": {"Ga1": -1.63, "Ga2": -1.29}, "mean_basin_volumes_Å3": {"Sr": 23.9, "Cu": 25.6, "Ga": 42.9}}, "ground_state": {"method": "r²SCAN", "program": "our DFT code", "energy_above_hull_meV_per_atom": 71, "magnetic_order": "none"}, "run_times": {"this_property": ["Our DFT code, r²SCAN single point with Bader charges (24 atoms, 126 k-points): 40 s on 16 vCPUs (Intel Xeon)."]}}